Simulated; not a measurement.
{"formula": "Sn2SeS", "space_group": "Pmc2_1", "property": "Mössbauer parameters", "of": {"nucleus": "119Sn"}, "method": {"name": "r²SCAN+rVV10", "program": "dft", "known_error": "In our tests its isomer shifts missed 27 measured ones by 0.12 mm/s on average, and its splittings were typically a quarter off, and too large for tin(II)."}, "notes": ["The parameters are for atoms at rest. Velocities are for the γ ray of 23.87 keV. The splitting has the sign of eQVzz, for the excited level's tabulated quadrupole moment Q of −132 mb (Stone, IAEA, INDC(NDS)-0833, 2021). A site's number counts its element's sites in the structure's order.", "The isomer shift is against CaSnO₃ or SnO₂, from the density at the nucleus by a straight line that is fitted to the measured shifts of 27 sites. How well it ranks similar crystals hasn't been tested.", "Spin–orbit coupling is left out, which can move the gradients at and beside Sn. In our tests it moved some heavy elements' by next to nothing, and Bi's in Bi₂Se₃ by over half."], "caution": "The crystal's structure or ground state is in some doubt; see the notes after the results.", "values": {"sites": {"Sn1": {"isomer_shift_mm_per_s": 3.31, "quadrupole_splitting_mm_per_s": 0.99, "Vzz_1e21_V_per_m2": -11.6, "asymmetry": 0.37, "Vzz_axis": "at 60° to its shortest bond (to S)"}, "Sn2": {"isomer_shift_mm_per_s": 3.24, "quadrupole_splitting_mm_per_s": 1.04, "Vzz_1e21_V_per_m2": -12.4, "asymmetry": 0.29, "Vzz_axis": "at 44° to its shortest bond (to S)"}}, "mean_isomer_shift_mm_per_s": 3.28}, "structure": {"cell": {"a": 4.034, "b": 4.538, "c": 11.339}, "sites": [["Sn", "2a", 0, 0.1071, 0], ["Sn", "2b", 0.5, 0.3547, 0.2362], ["Se", "2a", 0, 0.2367, 0.7602], ["S", "2b", 0.5, 0.2631, 0.4642]], "relaxed_in": "r²SCAN+rVV10", "starting_structure": "a calculated one from the Materials Project"}, "ground_state": {"method": "r²SCAN+rVV10", "program": "dft", "energy_above_hull_meV_per_atom": 5, "magnetic_order": "none"}, "notes_on_the_results": {"notes": ["By Löwdin's projections, Sn1's valence shell holds 1.78 s and 1.80 p electrons, of which the p orbital along the axis of Vzz holds 0.70 electrons, and the two across it 0.55 each on average; Sn2's valence shell holds 1.77 s and 1.85 p electrons, of which the p orbital along the axis of Vzz holds 0.72 electrons, and the two across it 0.57 each on average. These counts move charge from anions to cations, so they compare only between sites with like neighbours, and to about 0.03 electron. In our tests an imbalance of under 0.2 electron followed the gradient poorly. In a few test crystals an s electron was worth about +3.6 mm/s of shift, and a p electron −0.4.", "The remaining notes are on the crystal's structure and ground state.", "At its size, the gap in r²SCAN+rVV10 is typically 20 to 40% too narrow, by our tests, and can be under half the real one."]}, "run_times": {"this_property": ["r²SCAN+rVV10 single point with electric field gradients (8 atoms, 192 k-points): 22 s on 4 vCPUs (AMD EPYC).", "r²SCAN+rVV10 single point (8 atoms, 192 k-points): 29 s on 4 vCPUs (AMD EPYC).", "Together these used 3.4 vCPU-minutes."]}}